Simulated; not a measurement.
{"formula": "Gd0.75Bi1.25Sn2O7", "space_group": "Fd-3m", "property": "random alloy", "of": {"alloy": "(Gd1-xBix)2Sn2O7", "x": 0.625}, "method": {"name": "r²SCAN on a special quasirandom cell of 88 atoms, at 0 K and without the entropy of mixing; the gap is HSE06's without spin–orbit coupling, from that cell's highest filled level to its lowest empty one", "program": "The DFT code, and icet 4.0 for the arrangement", "known_error": "In our tests on crystals other than halides to which it gave 4 to 6 eV, HSE06 missed 14 measured band gaps by 0.4 eV on average, nearly always too narrow, and 28 edges of absorption by as much, either way."}, "notes": ["The gap is that of one small arrangement, whose outermost levels may lie on a few atoms, so it can differ in a larger cell.", "In our tests two codes' mixing energies differed by up to 1.3 meV per atom, which here would be 0.03 eV in the interaction parameter.", "r²SCAN can choose the wrong magnetic order for an end member, or give one to a crystal that really has none.", "Spin–orbit coupling is left out, which may narrow the gap.", "The distances are means over each shared site's 8 nearest atoms in the structure that is given, and leave out any bond that the cell has formed since."], "caution": "Some of these results are doubtful; see the notes after them.", "values": {"band_gap_eV": 4.37, "mixing_energy_meV_per_atom": -9.4, "interaction_parameter_eV_per_shared_site": -0.221, "formation_energy_eV_per_atom": -2.067, "net_spin_moment_μB_per_atom": 0.0, "mean_sizes_of_spin_moments_in_atomic_spheres_μB": {"Gd": 6.85}, "density_g_per_cm3": 8.1, "volume_Å3_per_atom": 13.59, "volume_above_vegards_law_percent": 1.2, "mean_lengths_of_the_given_structures_bonds_Å": {"Gd–O": 2.48, "Bi–O": 2.57}}, "structure": {"origin_choice": 2, "cell": {"a": 10.614}, "sites": [[{"Gd": 0.375, "Bi": 0.625}, "16c", 0, 0, 0], ["Sn", "16d", 0.5, 0.5, 0.5], ["O", "8a", 0.125, 0.125, 0.125], ["O", "48f", 0.4198, 0.125, 0.125]], "relaxed_in": "r²SCAN", "starting_structure": "one between the relaxed Gd2Sn2O7 and Bi2Sn2O7, both begun in the structure of Gd2Sn2O7, which is a calculated one from the Materials Project"}, "ground_state": {"method": "r²SCAN", "program": "dft", "energy_above_hull_meV_per_atom": 5}, "notes_on_the_results": {"notes": ["The cell didn't keep the structure that is given, since the atoms of one kind of site moved 0.25 Å together, so its values are those of a distorted form.", "By a learned potential, Bi2Sn2O7 would distort in this structure and gain 13 meV per atom. Its energy and volume leave that out, while the alloy's cell was free to distort, so the mixing energy may be too low, and the departure from Vegard's law may be the distortion's.", "Among measured and predicted phases the hull is of Bi2Sn2O7 (Cc) and Gd2Sn2O7 (Fd-3m), and lies 14 meV per atom below the end members in this structure, from which the mixing energy is taken.", "The cell's spins were started in the antiferromagnetic order that was found for Gd2Sn2O7. No other start was tried, so a lower state may exist, and a real alloy's spins may be disordered. The mixing energy is taken from each end member's own lowest state, which for Bi2Sn2O7 has no moments.", "The search for the arrangement kept half of the Bi atoms on the sites of each direction of spin, as a random alloy has them on average.", "The structure is the supercell's average, in Gd2Sn2O7's symmetry, and the atoms lie up to 0.37 Å from its sites. A learned potential took the relaxation's first steps, and DFT finished it.", "The formation energy is relative to rhombohedral Bi, ferromagnetic hcp Gd, grey Sn and O₂ molecules."]}, "run_times": {"this_property": ["r²SCAN single point, 8 runs (22 atoms, spin-polarised): from 6 s (3×3×3 k-mesh, light settings) to 40 s (5×5×5 k-mesh) on 4 vCPUs, summing to 2.2 min.", "r²SCAN single point, 3 runs (spin-polarised): from 14 s (44 atoms, 32 k-points, light settings) to 4.6 min (88 atoms, 36 k-points) on 16 vCPUs, summing to 5.0 min.", "r²SCAN relaxation (22 atoms, 3×3×3 k-mesh, spin-polarised, 5 steps): 15 s on 4 vCPUs (Intel Xeon 6975P-C).", "r²SCAN relaxation (88 atoms, 12 k-points, spin-polarised, 6 steps): 6.8 min on 16 vCPUs (Intel Xeon).", "r²SCAN single point with band energies (22 atoms, 5×5×5 k-mesh, bands at 51 k-points, spin-polarised): 4 s on one H100 GPU.", "r²SCAN single point with band energies, 2 runs (22 atoms, spin-polarised): 25 s (3×3×3 k-mesh, bands at 10 k-points) and 68 s (5×5×5 k-mesh, bands at 4 k-points) on 4 vCPUs (Intel Xeon).", "r²SCAN single point with band energies, 2 runs (88 atoms, 36 k-points, spin-polarised): 7.4 min (bands at 21 k-points) and 8.5 min (bands at 38 k-points) on 16 vCPUs (Intel Xeon).", "r²SCAN+SOC single point with band energies (22 atoms, 3×3×3 k-mesh, bands at 10 k-points): 99 s on 16 vCPUs (AMD EPYC).", "The learned potential PET-MAD, first guess at the structure, which DFT may not use (22 atoms): 11 s on 4 vCPUs (AMD EPYC).", "r²SCAN single point, 3 runs (22 atoms): from 10 s (3×3×3 k-mesh, spin-polarised) to 17 s (4×4×4 k-mesh, spin-polarised) on 4 vCPUs (AMD EPYC), summing to 37 s.", "r²SCAN relaxation, 3 runs (22 atoms, 3×3×3 k-mesh): from 7 s (2 steps) to 11 s (6 steps) on 4 vCPUs (AMD EPYC), summing to 29 s.", "r²SCAN single point with band energies, 3 runs (22 atoms, 3×3×3 k-mesh): from 7 s (bands at 6 k-points) to 13 s (bands at 21 k-points) on 4 vCPUs (AMD EPYC), summing to 28 s.", "The learned potential PET-OMat, relaxations of the shaken end members, with the choice of their supercell (88 atoms): 42 s on 4 vCPUs (Intel Xeon).", "icet and the learned potential PET-OMat, search for a special quasirandom structure, and its relaxation to start DFT from, 2 runs (88 atoms): 32 to 91 s each on 4 vCPUs.", "HSE06 single point with band energies (88 atoms, 8 k-points, bands at 2 k-points, spin-polarised): 17 min on 32 vCPUs (Intel Xeon).", "Together these used 17 vCPU-hours and 4 s of an H100.", "Of these, the runs added for a random alloy's supercell (methods run: r²SCAN, a learned potential, HSE06) used 17 vCPU-hours and 4 s of an H100.", "A calculation may also rest on runs that weren't added for it.", "Its runs, timed or not, include those on its pure end members."]}}